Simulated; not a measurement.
{"formula": "La2Ir4AuSn3", "space_group": "P-4m2", "property": "relaxed structure and formation energy", "method": {"name": "r²SCAN", "program": "our DFT code", "known_error": "On alloys and other crystals with few anions or none in our tests, it missed measured formation enthalpies by 0.05 eV per atom and volumes by 1.5% on average. Its competing phases and elements may have used any of our builds. Put on one zero, their energies agreed within 0.13 meV per atom in nine of ten, but about one magnetic run in fifty ended in another state."}, "notes": ["A learned potential took the relaxation's first steps, and DFT finished it. No distortion of lower symmetry was looked for, except any that an order of spins or orbitals brings, so the crystal may be unstable against one.", "The values with spin–orbit coupling rest on a further run, with no atom moved. All the others leave it out. In our tests on six compounds, our DFT code and VASP differed by 0.01 eV per atom on average in the coupling's effect on the formation energy.", "The hull is built from a list of measured and predicted phases of these elements, in the same method. Most of those were relaxed by a learned potential and then loosely by DFT, which in a few left the potential's cell as it was.", "In our tests the cohesive energies of 22 transition metals missed by 0.4 eV per atom on average, and a compound carries its elements' errors in proportion.", "The states at the Fermi level are averaged over about 0.1 eV.", "A label such as Ir1 counts that element's sites, in the structure's order.", "The formation energy is relative to double hcp La, fcc Ir, fcc Au and grey Sn.", "Our list of phases has no other structure of this formula, so none was compared.", "r²SCAN puts grey tin, the reference for Sn, about 0.1 eV per atom too far below white tin, the metal (against the real difference in Mehl et al., arXiv:2010.07168). So a metal's formation energy can be about 0.1 eV too high for each Sn atom, as our fit to measured intermetallics also finds, with a wide scatter. That changes its energy above the hull only where elemental Sn is a competing phase."], "structure": {"cell": {"a": 4.379, "c": 11.249}, "sites": [["La", "2g", 0, 0.5, 0.2558], ["Ir", "1a", 0, 0, 0], ["Ir", "1b", 0.5, 0.5, 0], ["Ir", "2g", 0, 0.5, 0.6425], ["Au", "1c", 0.5, 0.5, 0.5], ["Sn", "1d", 0, 0, 0.5], ["Sn", "2g", 0, 0.5, 0.8724]], "relaxed_in": "r²SCAN", "before_relaxation": {"source": "a calculated one from the Alexandria database", "space_group": "P-4m2", "cell": {"a": 4.375, "c": 11.448}, "sites": [["La", "2g", 0, 0.5, 0.2567], ["Ir", "1a", 0, 0, 0], ["Ir", "1b", 0.5, 0.5, 0], ["Ir", "2g", 0, 0.5, 0.6449], ["Au", "1c", 0.5, 0.5, 0.5], ["Sn", "1d", 0, 0, 0.5], ["Sn", "2g", 0, 0.5, 0.8721]]}}, "values": {"formation_energy_eV_per_atom": -0.577, "energy_above_hull_meV_per_atom": 77, "cohesive_energy_eV_per_atom": 5.53, "band_gap_eV": 0.0, "states_at_fermi_level_per_eV_per_atom": 0.52, "unenhanced_sommerfeld_coefficient_mJ_per_K2_per_mol_of_atoms": 1.23, "density_g_per_cm3": 12.31, "volume_Å3_per_atom": 21.57, "magnetic_order": "none", "formation_energy_with_spin_orbit_eV_per_atom": -0.565, "band_gap_with_spin_orbit_eV": 0.0, "states_at_fermi_level_with_spin_orbit_per_eV_per_atom": 0.55, "dimensions_of_bonding": 3, "is_polar": false, "nearest_neighbours_Å": {"Ir–Sn": 2.59, "Ir–Au": 2.71, "La–Ir": 3.3}, "neighbours": {"La": "8 Ir (4 at 3.30 and 4 at 3.62 Å), 6 Sn (4 at 3.42 and 2 at 3.51 Å) and 2 Au at 3.51 Å", "Ir1 and Ir2": "4 Sn at 2.62 Å, 4 Ir at 3.10 Å and 4 La at 3.62 Å", "Ir3": "3 Sn (1 at 2.59 and 2 at 2.71 Å), 2 Au at 2.71 Å and 4 La at 3.30 Å", "Au": "4 Ir at 2.71 Å, 4 Sn at 3.10 Å and 4 La at 3.51 Å [distorted cuboctahedron]", "Sn1": "4 Ir at 2.71 Å, 4 Au at 3.10 Å and 4 La at 3.51 Å [distorted cuboctahedron]", "Sn2": "5 Ir (1 at 2.59 and 4 at 2.62 Å) and 4 La at 3.42 Å"}, "lowest_mixture_of_other_formulas": [{"formula": "LaIr2Sn2", "space_group": "P4/nmm", "share_of_atoms": 0.75, "formation_energy_eV_per_atom": -0.68, "structure_is_by_analogy": true}, {"formula": "La14Au51", "space_group": "P-6", "share_of_atoms": 0.128, "formation_energy_eV_per_atom": -0.712, "structure_is_from": "the Materials Project"}, {"formula": "LaIr2", "space_group": "Fd-3m", "share_of_atoms": 0.068, "formation_energy_eV_per_atom": -0.781, "structure_is_from": "the Materials Project"}, {"formula": "Ir", "share_of_atoms": 0.055}], "energy_above_that_mixture_meV_per_atom": 77}, "notes_on_the_results": {"notes": ["No lower state came from starting with parallel or opposed spins."]}, "run_times": {"relaxation_and_ground_state": ["The learned potential PET-MAD, first guess at the structure, which DFT may not use (10 atoms): 19 s on 4 vCPUs (AMD EPYC).", "Our DFT code, r²SCAN single point, 9 runs: from 9 s (10 atoms, 144 k-points, light settings) to 67 s (20 atoms, 72 k-points, spin-polarised, light settings) on 4 vCPUs, summing to 4.9 min.", "Our DFT code, r²SCAN single point, 2 runs (20 atoms, 72 k-points, spin-polarised, light settings): 34 to 36 s each on 16 vCPUs (Intel Xeon).", "Our DFT code, r²SCAN relaxation (10 atoms, 196 k-points, 6 steps): 11 s on 16 vCPUs (AMD EPYC).", "Our DFT code, r²SCAN single point with band energies (10 atoms, 196 k-points, bands at 121 k-points): 11 s on 16 vCPUs (AMD EPYC).", "Our DFT code, r²SCAN single point with density of states (10 atoms, 147 k-points, 1,176-point k-mesh for the density of states): 8 s on 16 vCPUs (AMD EPYC).", "Our DFT code, r²SCAN+SOC single point with density of states (10 atoms, 147 k-points, 1,176-point k-mesh for the density of states): 43 s on 16 vCPUs (Intel Xeon).", "Together these used 59 vCPU-minutes."]}}